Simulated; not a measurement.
{"formula": "Rb3UPu2Te6", "space_group": "C2/m", "property": "magnetic ground state among collinear orders", "method": {"name": "r²SCAN+rVV10", "program": "dft", "known_error": "On compounds of Ce, Yb and the actinides in our tests, it told rightly whether a magnet has a net moment or is an antiferromagnet in 29 of 41, and gave moments to 30 of 43 that have no magnetic order."}, "notes": ["The moments are spins alone, and a site's is that within a sphere whose radius is about 0.4 of its atom's shortest bond.", "A label such as Te1 counts that element's sites, in the structure's order.", "A partly filled 5f shell has several states in r²SCAN, and a calculation can end in one that is up to 0.1 eV per atom above the lowest, with another gap and another ranking of the magnetic orders.", "The moments on uranium and plutonium are the spins alone, without the orbital moment, which opposes the spin and is usually as large or larger. The real moments on uranium and plutonium, and their order, may be quite different, or they may vanish. With five 5f electrons plutonium's real moment is about 1 μB at most, and with six it is zero, so a larger spin here doesn't mean a larger real moment.", "Spin–orbit coupling, which is left out, splits the 5f bands of uranium and plutonium, and may change the band gap markedly."], "caution": "Some of these results are doubtful; see the notes after them.", "structure": {"cell": {"a": 7.96, "b": 13.95, "c": 8.798, "beta": 107.84}, "sites": [["Rb", "2a", 0, 0, 0], ["Rb", "4g", 0, 0.3331, 0], ["U", "2d", 0, 0.5, 0.5], ["Pu", "4h", 0, 0.1667, 0.5], ["Te", "4i", 0.2339, 0, 0.7049], ["Te", "8j", 0.2347, 0.3337, 0.7048]], "relaxed_in": "r²SCAN+rVV10", "starting_structure": "a calculated one from the Alexandria database"}, "values": {"magnetic_order": "ferromagnetic", "kind_of_order_is_decided_in_this_method": false, "net_moment_μB_per_formula_unit": 13.0, "magnetisation_T": 0.33, "site_moments_μB": {"U": 2.73, "Pu": 5.03, "Te1": -0.07, "Te2": -0.07}, "list_of_orders": [{"order": "spins opposed in none of the Pu–Pu pairs at 4.63 Å, half of the Pu–U pairs at 4.63 Å and all of the U–U pairs at 8.76 Å", "energy_meV_per_magnetic_atom": -53}, {"order": "spins opposed in 2/3 of the Pu–Pu pairs at 4.63 Å, 2/3 of the Pu–U pairs at 4.63 Å and all of the U–U pairs at 8.76 Å", "energy_meV_per_magnetic_atom": -40}, {"order": "spins opposed in 2/3 of the Pu–Pu pairs at 4.63 Å, 1/3 of the Pu–U pairs at 4.63 Å and all of the U–U pairs at 8.76 Å", "energy_meV_per_magnetic_atom": -1.0}, {"order": "parallel spins", "energy_meV_per_magnetic_atom": 0}, {"order": "spins opposed in all of the Pu–Pu pairs at 4.63 Å, half of the Pu–U pairs at 4.63 Å and none of the U–U pairs at 8.76 Å", "energy_meV_per_magnetic_atom": 17.0}, {"order": "Pu opposed to U (spins opposed in none of the Pu–Pu pairs at 4.63 Å, all of the Pu–U pairs at 4.63 Å and none of the U–U pairs at 8.76 Å)", "energy_meV_per_magnetic_atom": 57}]}, "ground_state": {"method": "r²SCAN+rVV10", "program": "dft", "energy_above_hull_meV_per_atom": 1}, "notes_on_the_results": {"notes": ["By their coarse meshes of k-points, the list's energies can be several meV off.", "The magnetic order is undecided, since the runs disagree on how the lowest states rank. One of them has opposed spins and no net moment, and the values are for another.", "This is the lowest state found from 14 collinear starts. The list's distances and energies, per U or Pu atom, are from rougher runs with fewer k-points, on the structure relaxed from parallel spins. With the two compared states relaxed and with the full k-points, the best other state, with Pu opposed to U, lies 19.2 meV per U or Pu atom higher. The list leaves out further states, from +2.1 up.", "The rougher runs and the final ones disagree by far more than their k-points explain, so they probably reached different fillings of the orbitals. So the differences from parallel spins in the list aren't couplings of the spins, and the order is in doubt.", "Its bands and formation energy have no values with spin–orbit coupling, since the further runs for that didn't find the crystal's gap again, even without the coupling.", "The sizes of their spin moments in μB with the coupling, and in brackets without it, are: U 2.56 (2.68), Pu 4.85 (5.04), net 12.60 (13.00) per formula unit.", "In r²SCAN+rVV10, a gap as narrow as this crystal's is often half the real one, or less."]}}